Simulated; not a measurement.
{"formula": "CH5N3", "space_group": "P2_12_12_1", "property": "spin–orbit splittings at the band edges", "method": {"name": "r²SCAN with spin–orbit coupling", "program": "dft", "known_error": "In our tests on 11 semiconductors with no atom heavier than tellurium, r²SCAN's split-off energies were typically 5% under the measured ones (in Carrier and Wei, arXiv:cond-mat/0403409), while its gaps are usually too narrow, and its spin splittings have had only one test against measurement (Sakano et al., arXiv:1205.3005)."}, "notes": ["The bands, and so the gap, were made self-consistent with spin–orbit coupling, with no atom moved.", "Coordinates of k are in the reciprocal axes of the conventional cell.", "The remaining notes are on the crystal's structure and ground state.", "In a crystal of molecules, the gap in r²SCAN+rVV10 was typically 35 to 45% narrower than by G₀W₀ in our tests."], "values": {"r²SCAN_gap_without_the_coupling_eV": 4.96, "r²SCAN_gap_with_the_coupling_eV": 4.96, "valence_top_at": "near k = (0, 0, 0.25)", "conduction_bottom_at": "near k = (0, 0.08, 0)", "valence_spin_splitting_meV": 0, "conduction_spin_splitting_meV": 0}, "structure": {"cell": {"a": 6.363, "b": 6.463, "c": 7.135}, "sites": [["C", "4a", 0.2364, 0.0197, 0.2108], ["H", "4a", 0.1023, 0.1536, 0.8728], ["H", "4a", 0.1096, 0.5802, 0.9151], ["H", "4a", 0.1406, 0.5158, 0.4246], ["H", "4a", 0.181, 0.4106, 0.0834], ["H", "4a", 0.2203, 0.3437, 0.5889], ["N", "4a", 0.1078, 0.1462, 0.172], ["N", "4a", 0.1237, 0.1194, 0.7344], ["N", "4a", 0.2323, 0.5347, 0.0031]], "relaxed_in": "r²SCAN+rVV10", "starting_structure": "a calculated one from the Materials Project"}, "ground_state": {"method": "r²SCAN+rVV10", "program": "dft", "energy_above_hull_meV_per_atom": 85, "magnetic_order": "none"}, "notes_on_the_results": {"notes": ["Without the coupling, neither edge is a threefold level that lies clear of the other bands, so no split-off energy is given.", "Spins at the valence edge: the band's two branches lie within 1 meV of each other. The edge is a valley away from the k-points at which time reversal makes them meet, so it has no linear coefficient.", "Spins at the conduction edge: the band's two branches lie within 1 meV of each other. The edge lies 0.081 Å⁻¹ from Γ, where time reversal makes them meet, and 10 meV lower than the band there. That is more than the splitting, so the edge has been moved by something else, and no linear coefficient describes it."]}, "run_times": {"this_property": ["r²SCAN single point (36 atoms, 36 k-points): 11 s on 4 vCPUs (Intel Xeon).", "r²SCAN single point (36 atoms, 128 k-points): 9 s on 16 vCPUs (AMD EPYC).", "r²SCAN single point with band energies, 2 runs (36 atoms, 36 k-points): 8 s (bands at 72 k-points) and 9 s (bands at 21 k-points) on 16 vCPUs (AMD EPYC).", "r²SCAN single point with band energies, 3 runs (36 atoms, 36 k-points): from 10 s (bands at 7 k-points) to 14 s (bands at 10 k-points) on 4 vCPUs (AMD EPYC), summing to 36 s.", "r²SCAN+SOC single point with band energies (36 atoms, 36 k-points, with a search for the band edges over many further k-points): 61 s on 16 vCPUs (Intel Xeon).", "Together these used 26 vCPU-minutes."]}}